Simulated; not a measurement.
{"formula": "TlUO3F", "space_group": "P2_1/m", "property": "refractive index and optical absorption", "method": {"name": "r²SCAN by independent particles, moved to HSE06's gap, without excitons, local fields, phonons or spin–orbit coupling", "program": "dft", "known_error": "In our tests on 54 crystals with direct gaps over 1.2 eV, it missed the refractive index measured below the gap by 3% on average, while Abbe numbers were about a quarter too high, and absorption near the edge was often only half the measured."}, "notes": ["With an empty 5f shell, the real absorption can begin far under HSE06's gap. UO₃'s begins about 1 eV under it (Wei et al., Chem. Sci. 16, 6744, 2025), and uranyl salts absorb from 2.5 eV (Skrodzki et al., Sci. Rep. 8, 11629, 2018), though our HSE06 gives UO₂F₂ a gap of 5.0 eV. If p, d or f levels of Tl and uranium form a band edge, spin–orbit coupling mixes them, which can brighten a weak or forbidden transition, though not one that parity forbids, and can shrink the spread between polarisations. r²SCAN misplaces the f levels of uranium, so the transitions from or to them are unreliable.", "The onsets share the error of HSE06's gap.", "In our tests on five halides of Tl or Pb, HSE06's gap with the coupling was 0.4 to 1.0 eV narrower than the measured one.", "Coordinates of k are in the reciprocal axes of the conventional cell.", "The remaining notes are on the crystal's structure and ground state.", "Where empty 5f levels set the gap, that in r²SCAN can be far narrower than a hybrid functional's, and we haven't tested it against measurement.", "With spin–orbit coupling a gap in r²SCAN is usually too narrow, so it needn't be nearer the real one than the gap without."], "caution": "Some of these results are doubtful; see the notes after them.", "values": {"refractive_index_at_long_wavelengths": 2.07, "electronic_permittivity": 4.29, "refractive_index_at_589_nm": 2.14, "refractive_index_at_589_nm_by_polarisation": {"at 56° from c": 2.08, "along b": 2.11, "at 19° from a": 2.22}, "birefringence_at_long_wavelengths": 0.152, "birefringence_at_589_nm": 0.136, "abbe_number": 20, "onset_of_direct_absorption_at_1_per_μm_eV": 3.67, "onset_above_band_gap_eV": 0.04, "onset_of_direct_absorption_at_10_per_μm_eV": 4.12, "direct_absorption_at_589_nm_per_μm": 0, "efficiency_of_an_ideal_solar_cell_0.5_μm_thick_by_direct_absorption_percent": 0.6}, "structure": {"cell": {"a": 7.297, "b": 4.115, "c": 8.337, "beta": 127.24}, "sites": [["Tl", "2e", 0.2446, 0.25, 0.2543], ["U", "2e", 0.2767, 0.25, 0.7744], ["O", "2e", 0.085, 0.25, 0.8505], ["O", "2e", 0.4514, 0.25, 0.6813], ["O", "2e", 0.5697, 0.25, 0.1059], ["F", "2e", 0.9775, 0.25, 0.4115]], "relaxed_in": "r²SCAN", "starting_structure": "a calculated one, made by putting other elements into a structure from the Materials Project or the Crystallography Open Database and relaxing it with the learned potential PET-OMat"}, "ground_state": {"method": "r²SCAN", "program": "dft", "energy_above_hull_meV_per_atom": 0, "magnetic_order": "none"}, "notes_on_the_results": {"notes": ["Every transition is moved up by 1.53 eV, which makes the least direct gap 3.64 eV, as in HSE06. That is also its band gap.", "The transition across r²SCAN's least direct gap, at a point near k = (0.5, 0.1, 0), is weak: its Kane energy 2|p|²/m is 0.01 eV, as a mean over polarisations. No transition at that point up to 3.0 eV higher has a mean Kane energy of 1 eV.", "Some polarisation reaches 1 per μm at 3.64 eV, and at 4.17 eV all of them do, a spread of 0.53 eV. The first polarisation lies along b and the last at 14° from a, 90° apart.", "Up to 11 eV, the mean ε₂, smoothed by 0.1 eV, has peaks of 3.4 at 4.5 eV, 3.6 at 7.0 eV, 4.6 at 8.1 eV and 4.5 at 9.2 eV.", "Spin–orbit coupling, which is left out, narrows the least direct gap by 0.39 eV, and may move the onsets by as much.", "A uranyl group also absorbs light from about 2.5 eV (Skrodzki et al., 2018, Sci. Rep. 8, 11629), by an excitation within the group, which a band gap leaves out.", "The remaining notes are on the crystal's structure and ground state.", "The crystal's relaxation moved far from the starting structure."]}, "run_times": {"this_property": ["HSE06 single point with band energies (12 atoms, 54 k-points, bands at 8 k-points): 2.1 min on 16 vCPUs (Intel Xeon).", "r²SCAN single point with independent-particle optics (12 atoms, 96 k-points, 48-point k-mesh for the optics, 117 bands, k·p interpolation between the k-points): 1.9 min on 4 vCPUs (Intel Xeon).", "r²SCAN single point with independent-particle optics (12 atoms, 96 k-points, 1 k-point for the optics, 43 empty bands): 56 s on 4 vCPUs (Intel Xeon).", "Together these used 46 vCPU-minutes."]}}